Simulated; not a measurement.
{"formula": "YTi2Ga4", "space_group": "I4/mmm", "property": "relaxed structure and formation energy", "method": {"name": "r²SCAN", "program": "dft", "known_error": "On alloys and other crystals with few anions or none in our tests, it missed measured formation enthalpies by 0.05 eV per atom and volumes by 1.5% on average."}, "notes": ["A learned potential took the relaxation's first steps, and DFT finished it. No distortion of lower symmetry was looked for, except any that an order of spins or orbitals brings, so the crystal may be unstable against one.", "The hull is built from a list of measured and predicted phases of these elements, in the same method. Most of those were relaxed by a learned potential and then loosely by DFT, which in a few left the potential's cell as it was.", "In our tests the cohesive energies of 22 transition metals missed by 0.4 eV per atom on average, and a compound carries its elements' errors in proportion.", "The states at the Fermi level are averaged over about 0.1 eV.", "Our list of phases has no other structure of this formula, so none was compared.", "r²SCAN can give a metal moments that are too large, or that the real one lacks, and can choose the wrong order."], "structure": {"cell": {"a": 6.688, "c": 5.53}, "sites": [["Y", "2a", 0, 0, 0], ["Ti", "4d", 0, 0.5, 0.25], ["Ga", "8h", 0.3055, 0.3055, 0]], "relaxed_in": "r²SCAN", "before_relaxation": {"source": "a measured one from the Crystallography Open Database", "space_group": "I4/mmm", "cell": {"a": 6.712, "c": 5.484}, "sites": [["Y", "2a", 0, 0, 0], ["Ti", "4d", 0, 0.5, 0.25], ["Ga", "8h", 0.303, 0.303, 0]]}}, "values": {"formation_energy_eV_per_atom": -0.608, "energy_above_hull_meV_per_atom": 24, "cohesive_energy_eV_per_atom": 4.16, "band_gap_eV": 0.0, "states_at_fermi_level_per_eV_per_atom": 0.51, "unenhanced_sommerfeld_coefficient_mJ_per_K2_per_mol_of_atoms": 1.21, "density_g_per_cm3": 6.22, "volume_Å3_per_atom": 17.67, "magnetic_order": "antiferromagnetic", "kind_of_order_is_decided_in_this_method": true, "net_moment_μB_per_formula_unit": 0.0, "dimensions_of_bonding": 3, "is_polar": false, "nearest_neighbours_Å": {"Ga–Ga": 2.6, "Ti–Ti": 2.76, "Y–Ga": 2.89}, "neighbours": {"Y": "12 Ga (4 at 2.89 and 8 at 3.32 Å)", "Ti": "2 Ti at 2.76 Å and 8 Ga at 2.79 Å", "Ga": "4 Ga (2 at 2.60 and 2 at 2.96 Å), 4 Ti at 2.79 Å and 3 Y (1 at 2.89 and 2 at 3.32 Å)"}, "shortest_distances_of_other_pairs_Å": {"Y–Ti": 3.62}, "lowest_mixture_of_other_formulas": [{"formula": "TiGa", "space_group": "P4/mmm", "share_of_atoms": 0.571, "formation_energy_eV_per_atom": -0.527, "structure_is_from": "the Materials Project"}, {"formula": "YGa2", "space_group": "P6/mmm", "share_of_atoms": 0.429, "formation_energy_eV_per_atom": -0.773, "structure_is_from": "the Materials Project"}], "energy_above_that_mixture_meV_per_atom": 24}, "measured": ["Measured at an unlisted temperature: a = 6.712 Å and c = 5.484 Å (Dopovidi Akademii Nauk Ukrains'koi RSR, Seriya A: Fiziko-Matematichni Ta Tekhnichni Nauki 45, 81, 1983; COD 1522456). The relaxed volume is 0.1% larger. In the measured cell, the relaxed fractional coordinates put every atom within 0.03 Å of its measured place.", "Measured: volume 17.65 Å³/atom (diffraction)."], "notes_on_the_results": {"notes": ["The formation energy is relative to hcp Y (ferromagnetic in r²SCAN, unlike the real metal; the moments lower it by about 40 meV per atom), ω-Ti (lower in r²SCAN than its usual form) and α-Ga.", "The relaxed crystal is itself among the listed phases, one from the Materials Project, and the Materials Project or the COD lists a sample in its space group."]}, "run_times": {"relaxation_and_ground_state": ["r²SCAN single point, 11 runs: from 6 s (7 atoms, 7×7×7 k-mesh, light settings) to 55 s (14 atoms, 180 k-points, spin-polarised, light settings) on 4 vCPUs, summing to 5.5 min.", "r²SCAN single point, 8 runs (spin-polarised): from 8 s (14 atoms, 180 k-points, light settings) to 66 s (28 atoms, 108 k-points, light settings) on 16 vCPUs, summing to 4.8 min.", "r²SCAN relaxation, 2 runs (7 atoms, 7×7×7 k-mesh, spin-polarised, 5 steps): 25 to 43 s each on 16 vCPUs.", "r²SCAN single point with band energies (14 atoms, 360 k-points, bands at 108 k-points, spin-polarised): 44 s on 16 vCPUs (AMD EPYC).", "Together these used 2.2 vCPU-hours."]}}